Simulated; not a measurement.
{"formula": "C10H4Cl2N4S4", "space_group": "P2_1/c", "property": "refractive index and optical absorption", "method": {"name": "r²SCAN+rVV10 by independent particles, moved to HSE06's gap, without excitons, local fields, phonons or spin–orbit coupling", "program": "dft", "known_error": "In our tests on three crystals of molecules or rare-gas atoms the refractive index was 6 to 9% too high, partly because their relaxed cells are denser than the measured ones."}, "notes": ["Local fields, which are strong in a molecule or a molecular ion, would lower the index most along its bonds, and can halve the birefringence.", "The onsets rest on HSE06's gap, which is too narrow in such crystals, and leave out excitons, which lower a real edge and so take back much of that error, or reverse it. In our two tests, that gap lay 0.3 and 0.4 eV above the measured edge of absorption.", "Coordinates of k are in the reciprocal axes of the conventional cell."], "caution": "The crystal's structure or ground state is in some doubt; see the notes after the results.", "structure": {"cell": {"a": 3.789, "b": 23.958, "c": 8.111, "beta": 116.87}, "sites": [["C", "4e", 0.0085, 0.038, 0.1342], ["C", "4e", 0.048, 0.6241, 0.2369], ["C", "4e", 0.0657, 0.6555, 0.0861], ["C", "4e", 0.2237, 0.5485, 0.5552], ["C", "4e", 0.2322, 0.5113, 0.687], ["H", "4e", 0.4183, 0.5191, 0.8328], ["H", "4e", 0.4149, 0.5848, 0.5994], ["N", "4e", 0.0104, 0.0715, 0.2729], ["N", "4e", 0.0879, 0.709, 0.0874], ["S", "4e", 0.1035, 0.7416, 0.2681], ["S", "4e", 0.0912, 0.6714, 0.4164], ["Cl", "4e", 0.0511, 0.6187, 0.9019]], "relaxed_in": "r²SCAN+rVV10", "starting_structure": "a measured one from the Crystallography Open Database"}, "values": {"refractive_index_at_long_wavelengths": 2.24, "electronic_permittivity": 5.23, "refractive_index_at_589_nm": 3.46, "refractive_index_at_589_nm_by_polarisation": {"perpendicular to the bc plane": 1.76, "along c": 2.57, "along b": 6.06}, "birefringence_at_long_wavelengths": 1.141, "birefringence_at_589_nm": 4.292, "abbe_number": null, "onset_of_direct_absorption_at_1_per_μm_eV": 2.1, "onset_above_band_gap_eV": 0.08, "onset_of_direct_absorption_at_10_per_μm_eV": 2.14, "direct_absorption_at_589_nm_per_μm": 3.1, "efficiency_of_an_ideal_solar_cell_0.5_μm_thick_by_direct_absorption_percent": 19.7}, "ground_state": {"method": "r²SCAN+rVV10", "program": "dft", "energy_above_hull_meV_per_atom": 327, "magnetic_order": "none"}, "notes_on_the_results": {"notes": ["Every transition is moved up by 0.60 eV, which makes the least direct gap 2.10 eV, as in HSE06. The band gap in HSE06 is 2.02 eV, and without phonons nothing is absorbed between the two.", "The transition across r²SCAN+rVV10's least direct gap, at the zone-boundary point k = (0.5, 0, 0), is allowed: its Kane energy 2|p|²/m is 1.74 eV, as a mean over polarisations.", "Some polarisation reaches 1 per μm at 2.10 eV, and at 2.42 eV all of them do, a spread of 0.32 eV. The first polarisation lies along b and the last at 38° from a, 90° apart.", "Up to 9 eV, the mean ε₂, smoothed by 0.1 eV, has 5 peaks, of which the lowest in energy and the most prominent are 9.8 at 2.3 eV, 2.4 at 4.8 eV, 4.4 at 6.3 eV and 4.6 at 7.5 eV.", "Light of 589 nm lies above the direct gap, so the index there is the real part of a complex one, which we haven't tested and which can change fast with the wavelength. The mean index doesn't rise from 656 nm to 486, where it is 2.70 and 1.97, so it has no Abbe number.", "The mean indices, the absorption, its onsets and the efficiency are from n and k averaged over the three principal polarisations, whose permittivities are the eigenvalues of the complex tensor. The electronic permittivity is the mean of those eigenvalues in the static limit, and so needn't be the mean index squared. At 589 nm the three polarisations have indices of 1.76, 2.57 and 6.06, and coefficients 4πk/λ of 0.01, under 0.01 and 9.2 per μm. The onsets that are given for single polarisations are for linear ones, which needn't be these. Where the polarisations differ much, a real film or powder can be far from their mean, depending on its grains' size and orientation.", "Sunlight (AM1.5G) offers 14.0 mA/cm² above the band gap of 2.02 eV, of which a film 500 nm thick on a mirror, with no reflection at its front, absorbs 12.4 by direct transitions. With only the radiative loss of a perfect absorber with that gap, a film's efficiency would be 19.7%.", "The remaining notes are on the crystal's structure and ground state.", "Its volume ends 5% smaller than in the measured structure from which it began. The calculation leaves out thermal and zero-point expansion.", "In our tests on crystals of molecules, so narrow a gap in r²SCAN+rVV10 was typically 25 to 40% narrower than HSE06's, which may itself be too narrow."]}, "run_times": {"this_property": ["HSE06 single point with band energies (48 atoms, 21 k-points, bands at 10 k-points): 32 s on 32 vCPUs (AMD EPYC).", "r²SCAN+rVV10 single point with independent-particle optics (48 atoms, 28 k-points, 14-point k-mesh for the optics, 243 bands, k·p interpolation between the k-points): 33 s on 16 vCPUs (AMD EPYC).", "r²SCAN+rVV10 single point with independent-particle optics (48 atoms, 28 k-points, 1 k-point for the optics, 61 empty bands): 24 s on 16 vCPUs (AMD EPYC).", "Together these used 32 vCPU-minutes."]}}